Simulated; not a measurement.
{"formula": "CoPSe", "space_group": "Pbca", "property": "self-trapping of a carrier as a small polaron", "of": {"carrier": "electron"}, "method": {"name": "r²SCAN supercell at one k-point, searched from several distortions in PBEsol, with the carrier's self-interaction avoided by taking its energy from an orbital of the distorted, neutral cell and its forces from a run with a twentieth of it", "program": "VASP 6.6.1, with our DFT code for the permittivities", "known_error": "In 34 cases in oxides and halides, of which only three were free holes, it agreed with measurement on whether a carrier traps itself."}, "structure": {"cell": {"a": 5.577, "b": 5.659, "c": 11.191}, "sites": [["Co", "8c", 0.0135, 0.1787, 0.1198], ["P", "8c", 0.1264, 0.6807, 0.5648], ["Se", "8c", 0.1184, 0.0703, 0.3237]], "relaxed_in": "r²SCAN", "starting_structure": "a calculated one from the Materials Project"}, "values": {"trapping_energy_eV": 0.0}, "ground_state": {"method": "r²SCAN", "program": "our DFT code", "energy_above_hull_meV_per_atom": 0, "magnetic_order": "none"}, "notes_on_the_results": {"notes": ["The supercell has 96 atoms, and its images lie 11.3 Å apart. In that cell, at one mean-value k-point, away from Γ, VASP relaxed one starting distortion with PBEsol, in which it never bound the electron, and then that one with r²SCAN. In r²SCAN, at that k-point, the undistorted cell's lowest empty orbital is 80% on Co, 13% on Se and 7% on P, counting only what lies within spheres about the atoms, which would miss much of it if it is s-like.", "No self-trapped electron was found. From the likeliest starting structure it spread too far to count as localised in both functionals, even when the forces that it exerts on the atoms were artificially increased. So the trapping energy is given as 0. A large polaron, wider than the cell, isn't ruled out.", "A starting distortion around a single atom was calculated for Co, and for no other element. Co is kept low-spin, though an electron may really make it high-spin.", "The remaining notes are on the crystal's structure and ground state.", "At its size, the gap in r²SCAN is typically 20 to 40% too narrow, by our tests, and can be under half the real one."]}, "run_times": {"this_property": ["Our DFT code, r²SCAN single point (24 atoms, 24 k-points): 16 s on 4 vCPUs (Intel Xeon).", "Our DFT code, r²SCAN DFPT Γ-point phonons, permittivity and Born charges with their ground state (24 atoms, 64 k-points, further k-points of its own for the field's response): 4.0 min on 16 vCPUs (Intel Xeon)."]}}